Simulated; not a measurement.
{"formula": "K6PtAs2", "space_group": "R-3m", "property": "electric field gradients and quadrupole couplings", "method": {"name": "r²SCAN+rVV10", "program": "dft", "known_error": "In our tests on 74 crystals, 83 quadrupole couplings of various elements lay typically 10% from the measured ones, and within 25% four times in five, though small ones can be far off."}, "notes": ["The gradients are for atoms at rest. Vzz is the tensor's principal value of largest size. A coupling is the size of eQVzz/h, for the isotope's tabulated quadrupole moment Q (Stone, IAEA, INDC(NDS)-0833, 2021). A site's number counts its element's sites in the structure's order.", "Spin–orbit coupling is left out, which can move the gradients at and beside Pt. In our tests it moved some heavy elements' by next to nothing, and Bi's in Bi₂Se₃ by over half."], "caution": "The crystal's structure or ground state is in some doubt; see the notes after the results.", "structure": {"cell": {"a": 5.64, "c": 30.318}, "sites": [["K", "6c", 0, 0, 0.1902], ["K", "6c", 0, 0, 0.3006], ["K", "6c", 0, 0, 0.411], ["Pt", "3a", 0, 0, 0], ["As", "6c", 0, 0, 0.0828]], "relaxed_in": "r²SCAN+rVV10", "starting_structure": "a calculated one from the Alexandria database"}, "values": {"sites": {"K1": {"Vzz_1e21_V_per_m2": -1.28, "asymmetry": 0.0, "isotope": "39K", "quadrupole_coupling_size_MHz": 1.86, "highest_NQR_line_MHz": 0.931}, "K2": {"Vzz_1e21_V_per_m2": 3.68, "asymmetry": 0.0, "isotope": "39K", "quadrupole_coupling_size_MHz": 5.37, "highest_NQR_line_MHz": 2.69}, "K3": {"Vzz_1e21_V_per_m2": 4.49, "asymmetry": 0.0, "isotope": "39K", "quadrupole_coupling_size_MHz": 6.55, "highest_NQR_line_MHz": 3.28}, "Pt": {"Vzz_1e21_V_per_m2": null}, "As": {"Vzz_1e21_V_per_m2": 3.93, "asymmetry": 0.0, "Vzz_axis": "along c (towards a neighbouring Pt)", "isotope": "75As", "quadrupole_coupling_size_MHz": 29.5, "highest_NQR_line_MHz": 14.8}}}, "ground_state": {"method": "r²SCAN+rVV10", "program": "dft", "energy_above_hull_meV_per_atom": 23, "magnetic_order": "none"}, "notes_on_the_results": {"notes": ["In 10²¹ V/m², Vzz comes out as −38.7 (asymmetry 0.00) at Pt. That isn't given as a value, since it's what is left of large parts that cancel, on which our codes have disagreed.", "By Löwdin's projections, As's p orbital along the axis of Vzz holds 1.42 electrons, and the two across it 1.60 each on average. These counts move charge from anions to cations, so they compare only between sites with like neighbours, and to about 0.03 electron. In our tests an imbalance of under 0.2 electron followed the gradient poorly.", "At K1, K2 and K3, a coarser mesh of k-points may change the gradient by up to a quarter, or by 0.04 × 10²¹ V/m² where it is small.", "The remaining notes are on the crystal's structure and ground state.", "The ground state's bands, in r²SCAN+rVV10, touch or overlap only slightly, and that functional can close a real gap."]}, "run_times": {"this_property": ["r²SCAN+rVV10 single point with electric field gradients, 2 runs (9 atoms): 18 s (864 k-points) and 20 s (1,728 k-points) on 16 vCPUs (Intel Xeon).", "r²SCAN+rVV10 single point (9 atoms, 392 k-points): 9 s on 16 vCPUs (AMD EPYC).", "Together these used 13 vCPU-minutes."]}}